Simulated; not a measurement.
{"series": "Core levels after adsorption of water and the alcohols, ROH, on bare Al(111)", "what_changes": "the group R", "about": "These values are gathered from the members' own records, and the series may have further members that aren't given here. A pair of members is compared in the methods that have both. The methods disagree on it if two put it in opposite orders, each by more than any stated margin, and it's otherwise too close to tell if one is within that margin. Signs are counted likewise. A percentage is null where the mean size is within the margin. Agreement between methods doesn't show that they're right.", "quantities": [{"quantity": "O 1s binding energy from the Fermi level, in eV", "methods_and_checks": ["Plane-wave PAW DFT in VASP 6.6.1, as the difference of total energies with and without a core hole, corrected on a surface for the hole's periodic images. Each functional takes the same structure, which r²SCAN+rVV10 in our DFT code relaxed, mostly from a learned potential's proposal. Each element's binding energies are tied to one measured line, so the functionals' agreement on their size shows little, and it's their changes between members that test them. The runs have a frozen core, and on our test molecules r²SCAN's 2p shifts of Al, Si, P and S were on average 6 to 7% larger than all-electron PySCF's, by up to 0.6 eV, and some metals' were off by as large a share or more. A small shift whose initial- and final-state parts nearly cancel can be off by a larger one. A member with unlike atoms of an element gives the sort that its note names. Unless the quantity names an element, that atom can be of another element from one member to the next, as the one that binds comes first. Outside metals each face has its own zero, its vacuum level, so a change of binding energy between faces includes that of their potentials, and spectra wouldn't show it as it stands. Members can differ in their site and coverage, and their own records have the known errors."], "members": [{"member": "H2O", "note": "1s of O in H2O, bonded to 2 H, and to Al of the surface; its sort is unchecked against measurements", "r²SCAN": 534.29, "RPBE": 534.11, "PBEsol": 534.13}, {"member": "MeOH", "note": "1s of O in MeOH, bonded to H and C, and to Al of the surface; its sort is unchecked against measurements", "r²SCAN": 534.17, "RPBE": 534.04, "PBEsol": 534.11}, {"member": "EtOH", "note": "1s of O in EtOH, bonded to H and C, and to Al of the surface; its sort is unchecked against measurements", "r²SCAN": 534.15, "RPBE": 534.04, "PBEsol": 534.1}, {"member": "iPrOH", "note": "1s of O in iPrOH, bonded to H and C, and to Al of the surface; its sort is unchecked against measurements", "r²SCAN": 534.07, "RPBE": 533.97, "PBEsol": 534.04}], "agreement": {"margin": 0.1, "all methods": {"on_each_member's_sign": {"agree": 4, "disagree": 0}, "on_each_pair's_order": {"agree": 0, "disagree": 0, "too_close_to_tell": 6}}, "RPBE against r²SCAN": {"on_each_member's_sign": {"agree": 4, "disagree": 0}, "on_each_pair's_order": {"agree": 1, "disagree": 0, "too_close_to_tell": 5}, "mean_difference": -0.13, "mean_absolute_difference_as_percent_of_the_mean_size": 0.0, "mean_absolute_difference_in_changes_between_members_as_percent_of_their_mean_size": 38.2}, "PBEsol against r²SCAN": {"on_each_member's_sign": {"agree": 4, "disagree": 0}, "on_each_pair's_order": {"agree": 0, "disagree": 0, "too_close_to_tell": 6}, "mean_difference": -0.075, "mean_absolute_difference_as_percent_of_the_mean_size": 0.0, "mean_absolute_difference_in_changes_between_members_as_percent_of_their_mean_size": 58.8}}}, {"quantity": "shift of the named atom's line from the free molecule's, in eV", "methods_and_checks": ["Plane-wave PAW DFT in VASP 6.6.1, as the difference of total energies with and without a core hole, corrected on a surface for the hole's periodic images. Each functional takes the same structure, which r²SCAN+rVV10 in our DFT code relaxed, mostly from a learned potential's proposal. Each element's binding energies are tied to one measured line, so the functionals' agreement on their size shows little, and it's their changes between members that test them. The runs have a frozen core, and on our test molecules r²SCAN's 2p shifts of Al, Si, P and S were on average 6 to 7% larger than all-electron PySCF's, by up to 0.6 eV, and some metals' were off by as large a share or more. A small shift whose initial- and final-state parts nearly cancel can be off by a larger one. A member with unlike atoms of an element gives the sort that its note names. Unless the quantity names an element, that atom can be of another element from one member to the next, as the one that binds comes first. Outside metals each face has its own zero, its vacuum level, so a change of binding energy between faces includes that of their potentials, and spectra wouldn't show it as it stands. Members can differ in their site and coverage, and their own records have the known errors."], "members": [{"member": "H2O", "note": "1s of O in H2O, bonded to 2 H, and to Al of the surface; counted from free H2O's O bonded to 2 H; its sort is unchecked against measurements", "r²SCAN": -1.54, "RPBE": -1.82, "PBEsol": -1.67}, {"member": "MeOH", "note": "1s of O in MeOH, bonded to H and C, and to Al of the surface; counted from free MeOH's O bonded to H and C; its sort is unchecked against measurements", "r²SCAN": -0.86, "RPBE": -1.08, "PBEsol": -0.97}, {"member": "EtOH", "note": "1s of O in EtOH, bonded to H and C, and to Al of the surface; counted from free EtOH's O bonded to H and C; its sort is unchecked against measurements", "r²SCAN": -0.55, "RPBE": -0.73, "PBEsol": -0.63}, {"member": "iPrOH", "note": "1s of O in iPrOH, bonded to H and C, and to Al of the surface; counted from free iPrOH's O bonded to H and C; its sort is unchecked against measurements", "r²SCAN": -0.35, "RPBE": -0.52, "PBEsol": -0.42}], "agreement": {"margin": 0.1, "all methods": {"on_each_member's_sign": {"agree": 4, "disagree": 0}, "on_each_pair's_order": {"agree": 6, "disagree": 0}}, "RPBE against r²SCAN": {"on_each_member's_sign": {"agree": 4, "disagree": 0}, "on_each_pair's_order": {"agree": 6, "disagree": 0}, "mean_difference": -0.213, "mean_absolute_difference_as_percent_of_the_mean_size": 25.8, "mean_absolute_difference_in_changes_between_members_as_percent_of_their_mean_size": 9.5}, "PBEsol against r²SCAN": {"on_each_member's_sign": {"agree": 4, "disagree": 0}, "on_each_pair's_order": {"agree": 6, "disagree": 0}, "mean_difference": -0.0975, "mean_absolute_difference_as_percent_of_the_mean_size": 11.8, "mean_absolute_difference_in_changes_between_members_as_percent_of_their_mean_size": 5.4}}}, {"quantity": "shift from the substrate's own line, of a surface atom that the species has changed, in eV", "methods_and_checks": ["Plane-wave PAW DFT in VASP 6.6.1, as the difference of total energies with and without a core hole, corrected on a surface for the hole's periodic images. Each functional takes the same structure, which r²SCAN+rVV10 in our DFT code relaxed, mostly from a learned potential's proposal. Each element's binding energies are tied to one measured line, so the functionals' agreement on their size shows little, and it's their changes between members that test them. The runs have a frozen core, and on our test molecules r²SCAN's 2p shifts of Al, Si, P and S were on average 6 to 7% larger than all-electron PySCF's, by up to 0.6 eV, and some metals' were off by as large a share or more. A small shift whose initial- and final-state parts nearly cancel can be off by a larger one. A member with unlike atoms of an element gives the sort that its note names. Unless the quantity names an element, that atom can be of another element from one member to the next, as the one that binds comes first. Outside metals each face has its own zero, its vacuum level, so a change of binding energy between faces includes that of their potentials, and spectra wouldn't show it as it stands. Members can differ in their site and coverage, and their own records have the known errors."], "members": [{"member": "H2O", "note": "2p3/2 of surface Al bonded to 9 Al, and to O of the species; its sort is unchecked against measurements", "r²SCAN": 0.52, "RPBE": 0.52, "PBEsol": 0.51}, {"member": "MeOH", "note": "2p3/2 of surface Al bonded to 9 Al, and to O of the species; its sort is unchecked against measurements", "r²SCAN": 0.53, "RPBE": 0.54, "PBEsol": 0.52}, {"member": "EtOH", "note": "2p3/2 of surface Al bonded to 9 Al, and to O of the species; its sort is unchecked against measurements", "r²SCAN": 0.56, "RPBE": 0.57, "PBEsol": 0.55}, {"member": "iPrOH", "note": "2p3/2 of surface Al bonded to 9 Al, and to O of the species; its sort is unchecked against measurements", "r²SCAN": 0.56, "RPBE": 0.57, "PBEsol": 0.56}], "agreement": {"margin": 0.1, "all methods": {"on_each_member's_sign": {"agree": 4, "disagree": 0}, "on_each_pair's_order": {"agree": 0, "disagree": 0, "too_close_to_tell": 6}}, "RPBE against r²SCAN": {"on_each_member's_sign": {"agree": 4, "disagree": 0}, "on_each_pair's_order": {"agree": 0, "disagree": 0, "too_close_to_tell": 6}, "mean_difference": 0.0075, "mean_absolute_difference_as_percent_of_the_mean_size": 1.4, "mean_absolute_difference_in_changes_between_members_as_percent_of_their_mean_size": null}, "PBEsol against r²SCAN": {"on_each_member's_sign": {"agree": 4, "disagree": 0}, "on_each_pair's_order": {"agree": 0, "disagree": 0, "too_close_to_tell": 6}, "mean_difference": -0.0075, "mean_absolute_difference_as_percent_of_the_mean_size": 1.4, "mean_absolute_difference_in_changes_between_members_as_percent_of_their_mean_size": null}}}, {"quantity": "C 1s binding energy from the Fermi level, in eV", "methods_and_checks": ["Plane-wave PAW DFT in VASP 6.6.1, as the difference of total energies with and without a core hole, corrected on a surface for the hole's periodic images. Each functional takes the same structure, which r²SCAN+rVV10 in our DFT code relaxed, mostly from a learned potential's proposal. Each element's binding energies are tied to one measured line, so the functionals' agreement on their size shows little, and it's their changes between members that test them. The runs have a frozen core, and on our test molecules r²SCAN's 2p shifts of Al, Si, P and S were on average 6 to 7% larger than all-electron PySCF's, by up to 0.6 eV, and some metals' were off by as large a share or more. A small shift whose initial- and final-state parts nearly cancel can be off by a larger one. A member with unlike atoms of an element gives the sort that its note names. Unless the quantity names an element, that atom can be of another element from one member to the next, as the one that binds comes first. Outside metals each face has its own zero, its vacuum level, so a change of binding energy between faces includes that of their potentials, and spectra wouldn't show it as it stands. Members can differ in their site and coverage, and their own records have the known errors."], "members": [{"member": "MeOH", "note": "1s of C in MeOH, bonded to 3 H and O; its sort is unchecked against measurements", "r²SCAN": 287.23, "RPBE": 287.06, "PBEsol": 287.02}, {"member": "EtOH", "note": "1s of C in EtOH, bonded to 2 H, O and C; its own record has a doubt; its sort is unchecked against measurements. With a hole in every cell the work function is under 2 eV, so the species probably draws too many electrons.", "r²SCAN": 287.41, "RPBE": 287.25, "PBEsol": 287.25}, {"member": "iPrOH", "note": "1s of C in iPrOH, bonded to H, O and 2 C; its own record has a doubt; its sort is unchecked against measurements. With a hole in every cell the work function is under 2 eV, so the species probably draws too many electrons.", "r²SCAN": 287.46, "RPBE": 287.33, "PBEsol": 287.36}], "agreement": {"margin": 0.1, "all methods": {"on_each_member's_sign": {"agree": 3, "disagree": 0}, "on_each_pair's_order": {"agree": 2, "disagree": 0, "too_close_to_tell": 1}}, "RPBE against r²SCAN": {"on_each_member's_sign": {"agree": 3, "disagree": 0}, "on_each_pair's_order": {"agree": 2, "disagree": 0, "too_close_to_tell": 1}, "mean_difference": -0.153, "mean_absolute_difference_as_percent_of_the_mean_size": 0.1, "mean_absolute_difference_in_changes_between_members_as_percent_of_their_mean_size": 17.4}, "PBEsol against r²SCAN": {"on_each_member's_sign": {"agree": 3, "disagree": 0}, "on_each_pair's_order": {"agree": 2, "disagree": 0, "too_close_to_tell": 1}, "mean_difference": -0.157, "mean_absolute_difference_as_percent_of_the_mean_size": 0.1, "mean_absolute_difference_in_changes_between_members_as_percent_of_their_mean_size": 47.8}}}]}